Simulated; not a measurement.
{"formula": "LiTlAl2Br8", "space_group": "P-3", "property": "refractive index and optical absorption", "method": {"name": "r²SCAN+rVV10 by independent particles, moved to HSE06's gap, without excitons, local fields, phonons or spin–orbit coupling", "program": "dft", "known_error": "In our tests on 54 crystals with direct gaps over 1.2 eV, it missed the refractive index measured below the gap by 3% on average, while Abbe numbers were about a quarter too high, and absorption near the edge was often only half the measured."}, "notes": ["If p, d or f levels of Tl form a band edge, spin–orbit coupling mixes them, which can brighten a weak or forbidden transition, though not one that parity forbids.", "The onsets share the error of HSE06's gap. In our tests on ten halides of Tl or Pb, HSE06 without spin–orbit coupling missed the measured gap by 0.3 eV on average, either way.", "In our tests on five halides of Tl or Pb, HSE06's gap with the coupling was 0.4 to 1.0 eV narrower than the measured one.", "Coordinates of k are in the reciprocal axes of the conventional cell.", "The remaining notes are on the crystal's structure and ground state.", "Without spin–orbit coupling, the gap in r²SCAN+rVV10 of a halide of Tl or Pb is typically about 10% too narrow.", "With spin–orbit coupling a gap in r²SCAN+rVV10 is usually too narrow, so it needn't be nearer the real one than the gap without."], "caution": "Some of these results are doubtful; see the notes after them.", "values": {"refractive_index_at_long_wavelengths": 1.87, "electronic_permittivity": 3.49, "refractive_index_at_589_nm": 1.91, "refractive_index_at_589_nm_by_polarisation": {"across c": 1.91, "along c": 1.9}, "birefringence_at_long_wavelengths": 0.01, "birefringence_at_589_nm": 0.011, "abbe_number": 31, "onset_of_direct_absorption_at_1_per_μm_eV": 5.6, "onset_above_band_gap_eV": 0.08, "onset_of_direct_absorption_at_10_per_μm_eV": 5.65, "direct_absorption_at_589_nm_per_μm": 0, "efficiency_of_an_ideal_solar_cell_0.5_μm_thick_by_direct_absorption_percent": 0.0}, "structure": {"cell": {"a": 6.579, "c": 9.374}, "sites": [["Li", "1a", 0, 0, 0], ["Tl", "1b", 0, 0, 0.5], ["Al", "2d", "1/3", "2/3", 0.2496], ["Br", "2d", "1/3", "2/3", 0.4952], ["Br", "6g", 0.0007, 0.3291, 0.1752]], "relaxed_in": "r²SCAN+rVV10", "starting_structure": "a calculated one from the Alexandria database"}, "ground_state": {"method": "r²SCAN+rVV10", "program": "dft", "energy_above_hull_meV_per_atom": 5, "magnetic_order": "none"}, "notes_on_the_results": {"notes": ["Every transition is moved up by 0.68 eV, which makes the least direct gap 5.60 eV, as in HSE06. The band gap in HSE06 is 5.52 eV, and without phonons nothing is absorbed between the two.", "The transition across r²SCAN+rVV10's least direct gap, at a point near k = (0.22, 0.14, 0.14), is weak: its Kane energy 2|p|²/m is 0.60 eV, as a mean over polarisations (0.86 across c and 0.10 along c). The first transition at that point whose mean Kane energy is 1 eV or more lies 0.11 eV higher. But absorption is strong just above that gap, so the transition across the least direct gap doesn't describe the edge.", "Up to 13 eV, the mean ε₂, smoothed by 0.1 eV, has peaks of 4.7 at 6.2 eV, 3.8 at 6.9 eV, 5.5 at 9.1 eV and 4.7 at 10.6 eV.", "Spin–orbit coupling, which is left out, narrows the least direct gap by 0.66 eV, and may move the onsets by as much."]}, "run_times": {"this_property": ["HSE06 single point with band energies (12 atoms, 18 k-points, bands at 5 k-points): 16 s on 16 vCPUs (Intel Xeon).", "r²SCAN+rVV10 single point with independent-particle optics (12 atoms, 48 k-points, 102 bands, k·p interpolation between the k-points): 55 s on 4 vCPUs (Intel Xeon).", "r²SCAN+rVV10 single point with independent-particle optics (12 atoms, 48 k-points, 1 k-point for the optics, 35 empty bands): 43 s on 4 vCPUs (Intel Xeon).", "Together these used 11 vCPU-minutes."]}}